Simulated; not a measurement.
{"formula": "Ti3Nb3Sn2", "space_group": "Pmm2", "property": "Mössbauer parameters", "of": {"nucleus": "119Sn"}, "method": {"name": "r²SCAN", "program": "dft", "known_error": "In our tests its isomer shifts missed 27 measured ones by 0.12 mm/s on average, and its splittings were typically a quarter off, and too large for tin(II)."}, "notes": ["The parameters are for atoms at rest. Velocities are for the γ ray of 23.87 keV. The splitting has the sign of eQVzz, for the excited level's tabulated quadrupole moment Q of −132 mb (Stone, IAEA, INDC(NDS)-0833, 2021). A site's number counts its element's sites in the structure's order.", "The hyperfine field rests on the calculated magnetic order, leaves out its orbital and dipolar parts, and isn't given as a value. At Sb in Pd₂MnSb it was 15% too large (Phys. Rev. C 13, OSTI 7362589).", "The isomer shift is against CaSnO₃ or SnO₂, from the density at the nucleus by a straight line that is fitted to the measured shifts of 27 sites. How well it ranks similar crystals hasn't been tested.", "Spin–orbit coupling is left out, which can move the gradients at and beside Sn. In our tests it moved some heavy elements' by next to nothing, and Bi's in Bi₂Se₃ by over half.", "The gradients are those of the magnetic state, whose order, uneven filling of the orbitals or slight distortion can give a site a gradient or an asymmetry that the structure's symmetry forbids.", "The remaining notes are on the crystal's structure and ground state.", "r²SCAN can give a metal moments that are too large, or that the real one lacks, and can choose the wrong order."], "values": {"sites": {"Sn1": {"isomer_shift_mm_per_s": 1.44, "quadrupole_splitting_mm_per_s": -0.08, "Vzz_1e21_V_per_m2": 0.92, "asymmetry": 0.58, "Vzz_axis": "along b", "contact_hyperfine_field_T": null}, "Sn2": {"isomer_shift_mm_per_s": 1.44, "quadrupole_splitting_mm_per_s": 0.12, "Vzz_1e21_V_per_m2": -1.46, "asymmetry": 0.03, "Vzz_axis": "along a", "contact_hyperfine_field_T": null}}, "mean_isomer_shift_mm_per_s": 1.44}, "structure": {"cell": {"a": 5.25, "b": 5.306, "c": 5.288}, "sites": [["Ti", "1a", 0, 0, 0], ["Ti", "2h", 0.5, 0.25, 0.2566], ["Nb", "1a", 0, 0, 0.5005], ["Nb", "2f", 0.2471, 0.5, 0.7405], ["Sn", "1b", 0, 0.5, 0.2425], ["Sn", "1c", 0.5, 0, 0.7539]], "relaxed_in": "r²SCAN", "starting_structure": "a calculated one from the Open Quantum Materials Database"}, "ground_state": {"method": "r²SCAN", "program": "dft", "energy_above_hull_meV_per_atom": 56, "magnetic_order": "ferromagnetic"}, "notes_on_the_results": {"notes": ["At Sn1 the calculation gives a contact hyperfine field of −20.1 T, counted as positive along the crystal's net spin moment.", "At Sn2 the calculation gives a contact hyperfine field of −19.9 T, counted as positive along the crystal's net spin moment.", "By Löwdin's projections, Sn1's valence shell holds 1.27 s and 3.24 p electrons, of which the p orbital along the axis of Vzz holds 1.08 electrons, and the two across it 1.08 each on average; Sn2's valence shell holds 1.27 s and 3.24 p electrons, of which the p orbital along the axis of Vzz holds 1.08 electrons, and the two across it 1.08 each on average. These counts move charge from anions to cations, so they compare only between sites with like neighbours, and to about 0.03 electron. In our tests an imbalance of under 0.2 electron followed the gradient poorly. In a few test crystals an s electron was worth about +3.6 mm/s of shift, and a p electron −0.4.", "The remaining notes are on the crystal's structure and ground state.", "Another structure of this formula, one from the Materials Project in space group R32, lies 12 meV per atom below the crystal."]}, "run_times": {"this_property": ["r²SCAN single point with electric field gradients, 2 runs (8 atoms, spin-polarised): 6.6 min (2,662 k-points) and 12 min (1,296 k-points) on 16 vCPUs (Intel Xeon).", "r²SCAN single point (8 atoms, 768 k-points, spin-polarised): 3.4 min on 16 vCPUs (Intel Xeon).", "Together these used 6.0 vCPU-hours."]}}